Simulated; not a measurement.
{"formula": "Rb2AgNbS4", "space_group": "Fddd", "property": "point defect", "of": {"defect": "Rb vacancy"}, "method": {"name": "r²SCAN+rVV10 supercell at one k-point, searched from several starting structures in PBEsol, corrected for its size, and set against HSE06's band edges", "program": "VASP 6.6.1, with our DFT code for the band edges and the permittivity, and pydefect 0.10.1 for the correction", "known_error": "This sort of defect wasn't checked systematically, but donors' levels deeper than 0.1 eV were 0.4 eV from measured ones on average, and anion vacancies' 0.6 eV, and localised holes were up to 0.8 eV too deep; formation energies were 0.5 eV off for Schottky and Frenkel pairs, nearly all in halides, and a like calculation of neutral oxygen vacancies was 0.8 eV off."}, "notes": ["Charges from +1 to −1 were calculated, in a supercell of 48 atoms whose images lie 11.1 Å apart. There, at one mean-value k-point, away from Γ, VASP relaxed six defect structures with PBEsol, and then, with r²SCAN+rVV10, the best at each charge that the defect held. A relaxation stops, often at its first step in the second functional, once it is predicted to gain under 4 meV more in the first or 8 meV in the second, and that gain is counted. One that runs out of steps may have up to 50 meV left. The size correction (after Kumagai and Oba) uses a static permittivity of 5.6 to 7.9 by axis.", "The remaining notes are on the crystal's structure and ground state.", "r²SCAN+rVV10 puts Cu's and Ag's filled d levels too high, so such a compound's gap is typically 0.6 to 1.1 eV too narrow, and can close."], "caution": "Some of these results are doubtful; see the notes after them.", "structure": {"origin_choice": 2, "cell": {"a": 5.906, "b": 13.459, "c": 23.266}, "sites": [["Rb", "16g", 0.125, 0.125, 0.4443], ["Ag", "8a", 0.125, 0.125, 0.125], ["Nb", "8b", 0.125, 0.125, 0.625], ["S", "32h", 0.0917, 0.2737, 0.9322]], "relaxed_in": "r²SCAN+rVV10", "starting_structure": "a measured one from the Crystallography Open Database"}, "values": {"host_band_gap_eV": 3.13, "stable_charges": [0, -1], "further_charges_may_be_stable": true, "transition_levels": [{"charges": "0/-1", "above_valence_band_eV": 0.69, "below_conduction_band_eV": 2.44, "kind": "hole localised at the defect"}], "formation_energy_with_fermi_level_at_valence_band_top_eV": {"0": 1.31, "-1": 2.0}, "formation_energy_with_fermi_level_in_mid_gap_eV": 0.43, "growth_for_these_energies": {"favours_the_defect": "most", "chemical_potentials_from_elements_at_0_K_eV": {"Rb": -2.69}, "in_equilibrium_with": ["solid Rb₃Ag₃Nb₂S₈ (structure by analogy)", "solid NbS₃ from the Materials Project", "solid Rb₃Nb₂S₁₁ from the Materials Project"]}, "opposite_growth": {"chemical_potentials_from_elements_at_0_K_eV": {"Rb": -2.27}, "in_equilibrium_with": ["elemental Ag", "solid Rb₃NbS₄ from the Materials Project"], "adds_to_formation_energy_eV": 0.42}, "unpaired_electrons": {"0": 1, "-1": 0}}, "ground_state": {"method": "r²SCAN+rVV10", "program": "our DFT code", "energy_above_hull_meV_per_atom": 0, "magnetic_order": "none"}, "notes_on_the_results": {"notes": ["Aligned by the mean electrostatic potential, HSE06's valence-band top lies 0.38 eV below r²SCAN+rVV10's, and its conduction-band bottom 0.31 eV above r²SCAN+rVV10's, whose gap is 2.45 eV with the supercell's settings. Unless it is said below, a deep level stays put while those edges move, so its depth changes by that edge's shift.", "At the level (0/−1) the hole is localised on and around one Ag (one with 4 S neighbours). Its energy is taken from the orbital that it empties, in the distorted cell with that orbital filled, since r²SCAN would spread it out, and moves with the valence-band top from r²SCAN to HSE06. In our tests holes that spread this far over their neighbours came out 0.2 to 0.3 eV too deep in a cell of the usual size. It isn't known whether the defect can turn positive, since no starting structure put a second hole into the first one's distortion.", "At a charge of −1, its 8 nearest S (at first 3.42 to 3.74 Å away) move about 0.05 Å outwards, its 2 nearest Ag (at first 4.01 Å away) move about 0.05 Å outwards, and its 2 nearest Nb (at first 4.01 Å away) move about 0.05 Å outwards. At a charge of 0 the defect has the localised hole. 29% of its orbital is on one Ag, with 51% in all on four S nearby. The Ag's 4 bonds to S, of 2.51 to 2.55 Å, shorten by between 0.04 and 0.07 Å.", "The following capture's numbers are only for information, and aren't settled, since the carrier is loosely trapped, and in GaN such a one's emission came out 0.8 eV too low. At a charge of 0 the defect can capture an electron from the conduction-band bottom, which frees 2.44 eV. The atoms then move, by 4.7 amu^½ Å in mass-weighted distance, and give 0.36 eV to phonons, so the emission peaks at 2.08 eV. Of that relaxation, 0.18 eV is the correction for the cell's size, mostly for the ions' polarisation beyond it. The motion and its forces are only those within the cell. By the forces that set off that motion, the phonons' mean energy is 27 meV, and so the Huang–Rhys factor is 14. That makes the band 0.23 eV wide at half its height in the cold, and 0.34 eV at 300 K. The two states' parabolas cross 3.0 eV up, which is the classical barrier to capture without light. Any error in HSE06's gap passes into these energies.", "With the Fermi level less than 1.13 eV below the conduction-band bottom its energy is below zero, so it would form until it had pushed the Fermi level back.", "HSE06 often makes so wide a gap too narrow, by a few tenths of an eV or, in the widest, by over 2 eV, so levels may lie further from one edge or both than is given, and one just inside the true gap may be missed. The edges' error also passes into the formation energies of charged states, and of those with a shallow or localised carrier."]}, "run_times": {"this_property": ["Our DFT code, r²SCAN single point, 2 runs (16 atoms): 11 s (20 k-points) and 24 s (120 k-points) on 4 vCPUs (AMD EPYC).", "Our DFT code, r²SCAN single point with band energies (16 atoms, 20 k-points, bands at 64 k-points): 11 s on 16 vCPUs (AMD EPYC).", "Our DFT code, r²SCAN single point with band energies (16 atoms, 20 k-points, bands at 20 k-points): 22 s on 4 vCPUs (AMD EPYC).", "Our DFT code, HSE06 single point with band energies (16 atoms, 24 k-points, bands at 2 k-points): 3.4 min on 16 vCPUs (AMD EPYC).", "Our DFT code, r²SCAN single point with band energies (16 atoms, 75 k-points, bands at 4 k-points): 19 s on 4 vCPUs (AMD EPYC).", "Our DFT code, r²SCAN DFPT Γ-point phonons, permittivity and Born charges with their ground state (16 atoms, 40 k-points, further k-points of its own for the field's response): 55 s on 16 vCPUs (AMD EPYC).", "pydefect, finite-size charge corrections, 14 runs: 2 to 4 s each on 4 vCPUs (Intel Xeon), summing to 34 s.", "Its runs, timed or not, include those on the perfect crystal, and any on an element, but not those behind its hull of competing phases."]}}